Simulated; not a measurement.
{"material": "amorphous Ti₅₂Ga₄₈ oxide", "nominal_atomic_percent": {"Ga": 17.39, "O": 63.77, "Ti": 18.84}, "how_its_cells_were_made": "The learned potential PET-MAD-S 1.6 cooled 6 melts of about 101 atoms (starting temperature 3000 to 3500 K) at 65 to 76 K/ps, with its pressure corrected to DFT's, to 45% of their starting temperature, and then to 300 K in a few ps. VASP, in r²SCAN+rVV10 without spin, then relaxed each glass's atoms and volume at 0 K. Springs kept the hot anions from pairing. So fast a quench leaves more disorder than a real glass has, and the composition may really crystallise or unmix.", "cell": "Number 6 of 6. One cell's values scatter about the glass's.", "atoms_in_the_cell": {"Ga": 18, "O": 65, "Ti": 19}, "structure": {"method": "A learned potential's quench, last relaxed in r²SCAN+rVV10 by our DFT code.", "cubic_cell_side_angstrom": 10.569, "positions_angstrom": {"Ga": [[8.56, 2.63, 4.1], [7.0, 3.61, 9.35], [3.65, 6.53, 5.46], [8.7, 5.46, 3.01], [3.2, 5.78, 2.22], [6.34, 2.09, 6.4], [6.07, 0.18, 4.18], [1.7, 5.6, 8.18], [3.71, 3.57, 10.2], [2.11, 1.24, 7.78], [4.05, 3.91, 7.42], [8.81, 7.33, 5.2], [5.83, 4.43, 1.9], [0.19, 4.9, 0.75], [9.28, 4.75, 7.15], [7.17, 1.29, 1.18], [6.54, 5.04, 5.19], [1.32, 7.68, 10.29]], "O": [[2.35, 7.41, 8.67], [5.25, 8.24, 7.36], [1.86, 0.28, 4.92], [3.48, 10.48, 1.82], [5.57, 3.77, 6.17], [5.46, 6.53, 5.06], [0.0, 3.1, 0.64], [5.86, 0.69, 10.1], [8.52, 1.89, 2.32], [7.14, 4.33, 3.5], [3.99, 4.47, 1.18], [6.99, 1.68, 4.74], [4.31, 0.29, 4.82], [6.46, 7.05, 9.57], [6.76, 4.81, 0.33], [3.1, 8.25, 5.95], [7.76, 7.05, 3.56], [10.19, 8.63, 9.49], [5.78, 8.41, 1.52], [9.98, 3.13, 8.4], [2.67, 5.87, 4.04], [1.37, 1.43, 9.44], [10.26, 6.45, 3.95], [5.15, 3.58, 8.97], [9.08, 5.5, 1.21], [0.42, 9.37, 7.02], [1.73, 8.76, 3.42], [5.2, 6.05, 2.59], [1.38, 1.24, 2.27], [9.96, 1.19, 4.26], [8.15, 7.81, 0.5], [0.16, 7.78, 1.27], [4.57, 8.84, 9.94], [3.89, 2.45, 3.45], [7.38, 9.39, 8.65], [8.9, 0.14, 6.38], [6.55, 9.1, 4.84], [8.36, 8.15, 6.82], [10.4, 0.42, 0.5], [3.1, 10.3, 7.91], [8.87, 3.18, 5.96], [3.31, 2.28, 6.68], [3.37, 1.92, 0.4], [2.13, 9.41, 0.1], [9.8, 4.02, 3.59], [9.87, 8.82, 4.72], [5.84, 2.65, 1.42], [7.87, 10.21, 0.42], [7.39, 2.37, 7.88], [3.27, 5.48, 6.89], [1.65, 3.28, 4.68], [2.89, 7.22, 1.11], [8.2, 5.02, 8.72], [9.68, 9.69, 2.45], [0.77, 5.89, 9.9], [9.27, 0.6, 8.71], [6.14, 0.37, 7.13], [2.61, 4.02, 8.81], [1.39, 4.97, 2.17], [4.24, 8.44, 3.39], [0.59, 1.41, 6.73], [0.34, 5.49, 6.93], [5.95, 0.41, 2.39], [8.0, 2.22, 10.23], [8.17, 5.66, 5.87]], "Ti": [[0.16, 8.15, 3.09], [2.82, 1.89, 4.86], [10.17, 0.95, 2.39], [9.43, 1.85, 7.11], [6.52, 8.7, 10.35], [3.87, 8.78, 1.16], [10.09, 2.04, 9.88], [7.86, 6.11, 10.25], [1.92, 0.61, 0.57], [6.64, 9.15, 6.78], [3.13, 9.4, 4.57], [9.45, 9.18, 0.59], [3.64, 8.67, 8.22], [7.18, 0.7, 8.99], [4.41, 1.55, 1.98], [10.56, 10.38, 5.46], [0.94, 4.78, 3.95], [9.48, 9.36, 7.9], [5.9, 7.58, 3.34]]}}, "density": {"method": "The volume that VASP's r²SCAN+rVV10 gave after the learned potential's quench.", "known_error": "It was 4% from the measured density (root mean square) in 45 oxide glasses and dense films.", "g_per_cm3": 4.51}, "thermal_conductivity": {"method": "Calculated by the harmonic theory of Allen and Feldman, in r²SCAN+rVV10 without spin, by our plane-wave PAW DFT code. That relaxed the cell's atoms again at its volume, to 0.003 eV/Å, and found its force constants by perturbation theory, at 500 eV and Γ. They were interpolated to 4×4×4 wavevectors, with the long-ranged forces of the Born charges. A mode's diffusivity sums its couplings to the others by the heat flux, and we gave that sum's delta function a Gaussian's standard deviation of 1.2 meV, which is four spacings of the lower half of the modes. The modes have Bose–Einstein statistics, and the structure is frozen at every temperature. Anharmonicity, the long free paths of sound waves, any electrons' heat and a film's interfaces are left out.", "known_error": "It usually reads low, and it failed its check on films. For about 55 bulk oxide glasses at room temperature, it gave a median 0.8 of the measured value, and 0.65 to 1.1 for eight in ten. About a quarter of those were measured as diffusivities, which we multiplied by our own heat capacities. For 19 oxide and nitride films the median was 0.8 too, but that range was 0.5 to 1.6, and it predicted the changes between one laboratory's films no better than assuming none. In–Zn and In–Ga–Zn oxides read 0.45 to 0.75, and no oxide of Hf or Zr could be checked. Other temperatures are nearly unchecked, and the cold values can be much lower still, as Si₃N₄'s was at 100 K.", "at_300_k_w_per_m_k": 1.05, "along_x_y_and_z_at_300_k_w_per_m_k": [1.03, 1.05, 1.06], "by_temperature_w_per_m_k": {"100 K": 0.499, "150 K": 0.711, "200 K": 0.863, "250 K": 0.971, "300 K": 1.05, "400 K": 1.15, "500 K": 1.2, "600 K": 1.24}}, "dielectric_response": {"method": "Perturbation theory in r²SCAN+rVV10 by our DFT code, on a shifted 2×2×2 mesh, with the ions' part from the harmonic modes at Γ. One soft mode can dominate that part in a cell.", "known_error": "These weren't themselves checked against measurements. In 356 oxide cells both constants were a median 2% above those of a method in VASP, whose static constant erred by about 25% against measured oxides. That one was 1.6 to 1.8 times too high for five of nine films with much La or Zr, and only 0.4 to 0.6 of the four highest measured constants, those of Nb₂O₅, SrTa₂O₆, LaLuO₃ and a bismuth borate.", "electronic_dielectric_constant": 4.5, "static_dielectric_constant": 20.1, "mean_born_charges_e": {"Ga": 3.31, "O": -2.3, "Ti": 4.75}}, "run_times": ["r²SCAN+rVV10 relaxation, perturbation theory with a field and Allen–Feldman sums in our DFT code (102 atoms): 547 s on 16 vCPUs (AMD EPYC)."]}